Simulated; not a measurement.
{"formula": "Ba3Rh2HfO9", "space_group": "P-3m1", "property": "phonon spectrum", "method": {"name": "harmonic phonons by finite displacements in r²SCAN", "program": "The DFT code for the forces and phonopy 4.13 for the interpolation, with our own scripts for the force constants and sums", "known_error": "In our tests on crystals that r²SCAN makes magnetic metals, the highest optical frequency at Γ, without any longitudinal shift, was typically 4% from the measured one and at worst 19% (12 crystals), but it gave a stable ferromagnet (hcp Co) a large imaginary mode in two programs."}, "notes": ["The force constants are from frozen waves at 4 distinct wavevectors, on a superlattice that is at least 11 Å across.", "The electrons are smeared by 0.15 eV, which weakens any anomaly that comes from the Fermi surface.", "The sums over the modes are given whether or not the crystal survives to each temperature, and leave out anharmonicity, thermal expansion, the electrons' part and the spins' part.", "The k-points can move a metal's low modes far: in our tests a denser mesh raised one by half in one metal, and made a large imaginary one real in another.", "The spectrum is that of this magnetic state, and weak moments that the real metal lacks could hide an instability.", "An instability that the Fermi surface causes between the calculated wavevectors could be missed, as could a weak one to a uniform strain.", "The Debye temperature is that of a Debye spectrum with the same mean frequency, and can lie far from the usual one, which rests on the sound waves.", "The dispersion's lines are in the reciprocal axes of the conventional cell, and run from Γ up to the wave that doubles the primitive cell. A point with * is interpolated, which is least sure for the lowest branches, and can make a real mode imaginary.", "The values leave out spin–orbit coupling.", "The remaining notes are on the crystal's structure and ground state.", "Without a U, r²SCAN can turn an insulating oxide or halide with moments into a metal.", "The magnetic orders were compared without spin–orbit coupling, which is strong on Rh, and can change which is lowest.", "r²SCAN can give a metal moments that are too large, or that the real one lacks, and can choose the wrong order."], "caution": "Some of these results are doubtful; see the notes after them.", "structure": {"cell": {"a": 5.732, "c": 7.038}, "sites": [["Ba", "1a", 0, 0, 0], ["Ba", "2d", "1/3", "2/3", 0.3226], ["Rh", "2d", "1/3", "2/3", 0.835], ["Hf", "1b", 0, 0, 0.5], ["O", "3e", 0.5, 0, 0], ["O", "6i", 0.17, 0.83, 0.6697]], "relaxed_in": "r²SCAN", "starting_structure": "a calculated one from the Alexandria database"}, "values": {"has_imaginary_modes": false, "highest_frequency_cm-1": 776, "optical_frequencies_at_gamma_cm-1": [105, 105, 105, 107, 111, 114, 114, 135, 135, 138, 145, 145, 183, 183, 197, 206, 206, 215, 234, 234, 258, 270, 279, 285, 285, 289, 289, 324, 324, 343, 370, 370, 405, 481, 487, 487, 561, 561, 561, 592, 592, 776], "frequencies_at_zone_boundary_cm-1": {"A": [61, 61, 77, 77, 80, 102, 106, 106, 106, 124, 124, 128, 137, 152, 152, 162, 162, 178, 216, 216, 237, 237, 237, 242, 260, 280, 280, 291, 294, 294, 333, 333, 368, 368, 375, 384, 503, 504, 504, 551, 551, 569, 589, 589, 776], "M": [84, 85, 89, 92, 101, 102, 103, 108, 118, 122, 145, 152, 170, 170, 173, 182, 188, 208, 208, 222, 222, 239, 242, 263, 265, 279, 298, 303, 304, 316, 332, 336, 346, 374, 377, 409, 478, 501, 507, 551, 557, 572, 588, 597, 760], "L": [91, 92, 92, 93, 101, 102, 105, 118, 134, 135, 135, 139, 156, 178, 182, 186, 187, 194, 206, 218, 226, 227, 242, 257, 261, 281, 298, 306, 310, 334, 336, 338, 345, 348, 388, 411, 479, 483, 503, 550, 566, 570, 583, 593, 762]}, "dispersion_cm-1": {"(ζ, 0, 0)": {"ζ = 0": [0, 0, 0, 105, 105, 105, 107, 111, 114, 114, 135, 135, 138, 145, 145, 183, 183, 197, 206, 206, 215, 234, 234, 258, 270, 279, 285, 285, 289, 289, 324, 324, 343, 370, 370, 405, 481, 487, 487, 561, 561, 561, 592, 592, 776], "ζ = 1/4*": [53, 57, 91, 97, 103, 105, 109, 110, 113, 121, 139, 139, 150, 151, 171, 178, 183, 198, 210, 213, 222, 239, 248, 250, 266, 270, 293, 297, 299, 314, 322, 331, 346, 359, 391, 398, 489, 498, 499, 553, 553, 558, 592, 596, 768], "ζ = 1/2": [84, 85, 89, 92, 101, 102, 103, 108, 118, 122, 145, 152, 170, 170, 173, 182, 188, 208, 208, 222, 222, 239, 242, 263, 265, 279, 298, 303, 304, 316, 332, 336, 346, 374, 377, 409, 478, 501, 507, 551, 557, 572, 588, 597, 760]}, "(ζ, ζ, 0)": {"ζ = 0": [0, 0, 0, 105, 105, 105, 107, 111, 114, 114, 135, 135, 138, 145, 145, 183, 183, 197, 206, 206, 215, 234, 234, 258, 270, 279, 285, 285, 289, 289, 324, 324, 343, 370, 370, 405, 481, 487, 487, 561, 561, 561, 592, 592, 776], "ζ = 1/3*": [88, 88, 92, 92, 93, 102, 106, 106, 120, 148, 148, 155, 156, 156, 171, 199, 199, 206, 216, 219, 219, 240, 249, 249, 282, 282, 294, 302, 302, 321, 335, 335, 336, 378, 396, 396, 494, 495, 495, 555, 555, 559, 598, 598, 763], "ζ = 1/2": [84, 85, 89, 92, 101, 102, 103, 108, 118, 122, 145, 152, 170, 170, 173, 182, 188, 208, 208, 222, 222, 239, 242, 263, 265, 279, 298, 303, 304, 316, 332, 336, 346, 374, 377, 409, 478, 501, 507, 551, 557, 572, 588, 597, 760]}, "(0, 0, ζ)": {"ζ = 0": [0, 0, 0, 105, 105, 105, 107, 111, 114, 114, 135, 135, 138, 145, 145, 183, 183, 197, 206, 206, 215, 234, 234, 258, 270, 279, 285, 285, 289, 289, 324, 324, 343, 370, 370, 405, 481, 487, 487, 561, 561, 561, 592, 592, 776], "ζ = 1/4*": [36, 36, 70, 92, 94, 94, 105, 116, 120, 120, 123, 123, 139, 143, 143, 174, 174, 194, 213, 213, 225, 236, 236, 245, 266, 281, 281, 288, 294, 294, 329, 329, 353, 369, 369, 400, 492, 495, 495, 557, 557, 565, 590, 590, 776], "ζ = 1/2": [61, 61, 77, 77, 80, 102, 106, 106, 106, 124, 124, 128, 137, 152, 152, 162, 162, 178, 216, 216, 237, 237, 237, 242, 260, 280, 280, 291, 294, 294, 333, 333, 368, 368, 375, 384, 503, 504, 504, 551, 551, 569, 589, 589, 776]}}, "density_of_states": {"bin_width_cm-1": 40, "percent_of_modes": [0, 2, 17, 11, 9, 10, 8, 9, 8, 5, 2, 0, 7, 5, 6, 0, 0, 0, 0, 2]}, "mean_frequency_cm-1": 283, "mean_frequency_by_element_cm-1": {"Ba": 111, "Rh": 244, "Hf": 156, "O": 363}, "debye_temperature_of_the_mean_frequency_K": 543, "widest_gap_cm-1": 161, "branch_groups": [{"branches": 36, "range_cm-1": [0, 411], "kinetic_energy_percent": {"O": 51, "Ba": 25, "Rh": 16}}, {"branches": 3, "range_cm-1": [478, 510], "kinetic_energy_percent": {"O": 94}}, {"branches": 3, "range_cm-1": [543, 572], "kinetic_energy_percent": {"O": 97}}, {"branches": 2, "range_cm-1": [583, 599], "kinetic_energy_percent": {"O": 97}}, {"branches": 1, "range_cm-1": [760, 776], "kinetic_energy_percent": {"O": 98}}], "zero_point_energy_meV_per_atom": 52.7, "vibrational_free_energy_meV_per_atom": {"50 K": 52, "100 K": 50, "200 K": 38, "298 K": 18, "600 K": -85, "1000 K": -278}, "vibrational_entropy_J_per_K_mol_atoms": {"50 K": 1.7, "100 K": 6.6, "200 K": 16.4, "298 K": 24.1, "600 K": 39.8, "1000 K": 52.2}, "isochoric_heat_capacity_J_per_K_mol_atoms": {"50 K": 4.1, "100 K": 10.4, "200 K": 17.7, "298 K": 20.8, "600 K": 23.7, "1000 K": 24.5}, "isochoric_specific_heat_at_298_K_J_per_g_K": 0.332, "mean_on_site_force_constant_N_per_m": {"Ba": 110, "Rh": 429, "Hf": 294, "O": 149}, "rms_displacement_along_one_axis_at_298_K_Å": {"Ba": 0.073, "Rh": 0.049, "Hf": 0.053, "O": 0.089}, "rms_displacement_along_one_axis_at_0_K_Å": {"Ba": 0.034, "Rh": 0.028, "Hf": 0.027, "O": 0.061}, "rms_displacement_by_axis_at_298_K_Å": {"Ba": {"c": 0.073, "perpendicular to c": 0.073}, "Rh": {"c": 0.049, "perpendicular to c": 0.049}, "Hf": {"c": 0.052, "perpendicular to c": 0.054}, "O": {"c": 0.087, "perpendicular to c": 0.09}}}, "ground_state": {"method": "r²SCAN", "program": "dft", "energy_above_hull_meV_per_atom": 39, "magnetic_order": "ferromagnetic"}, "notes_on_the_results": {"notes": ["The zone's boundary is listed only where a wave doubles the cell. The softest mode there has 54% of its kinetic energy on Ba, 26% on Hf and 10% on O, and moves the atoms mostly perpendicular to c. Ba moves furthest.", "It's calculated as a metal, without LO–TO splitting, so if the real crystal has a gap, the top of each band of modes may be too low.", "The forces are those of its calculated ferromagnetic order at 0 K.", "The remaining notes are on the crystal's structure and ground state.", "The Rh ions lie on a symmetry axis and, by a rough count from the net moment, may have their d level partly filled. Uniform strains that split it led to no clearly lower state, but no run started from a Jahn–Teller distortion that alternates from ion to ion. So r²SCAN could have missed a gap that needs such a distortion, or an order of the orbitals or charges.", "The ground state's Fermi level lies about 0.3 eV below a gap of about 0.4 eV, with 2 holes between them for every 15 atoms."]}, "run_times": {"this_property": ["r²SCAN single point, 57 runs (spin-polarised): from 21 s (15 atoms, 288 k-points) to 4.4 min (30 atoms, 144 k-points) on 16 vCPUs, summing to 2.3 h.", "phonopy, phonon spectrum and thermal properties from given force constants (15 atoms): 1 s on 4 vCPUs (AMD EPYC).", "phonopy, phonon density of states from given force constants (15 atoms): 1 s on 4 vCPUs (AMD EPYC).", "phonopy, phonon dispersion from given force constants (15 atoms): 1 s on 4 vCPUs (AMD EPYC).", "Together these used 36 vCPU-hours."]}}